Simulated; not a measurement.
{"formula": "MnFe3", "space_group": "P6_3/mmc", "property": "relaxed structure and formation energy", "method": {"name": "r²SCAN", "program": "dft", "known_error": "On magnetic metals in our tests, it missed measured formation enthalpies by 0.08 eV per atom and volumes by 2% on average. Its competing phases and elements may have used any of our builds. Put on one zero, their energies agreed within 0.13 meV per atom in nine of ten, but about one magnetic run in fifty ended in another state."}, "notes": ["A learned potential took the relaxation's first steps, and DFT finished it. No distortion of lower symmetry was looked for, except any that an order of spins or orbitals brings, so the crystal may be unstable against one.", "The hull is built from a list of measured and predicted phases of these elements, in the same method. Most of those were relaxed by a learned potential and then loosely by DFT, which in a few left the potential's cell as it was.", "In our tests the cohesive energies of 22 transition metals missed by 0.4 eV per atom on average, and a compound carries its elements' errors in proportion.", "The states at the Fermi level are averaged over about 0.1 eV.", "A label such as Mn1 counts that element's sites, in the structure's order.", "The formation energy is relative to antiferromagnetic δ-Mn (lower in r²SCAN than its usual form) and ferromagnetic bcc Fe.", "r²SCAN puts the magnetic metals Cr, Fe and Co too low in energy beside many of their compounds, so one that has been made can seem unstable, most of all where that element is among its competing phases. In our tests, the formation energies of CoSb, Co₂P, Zr₂Co, HfCo₂, FeGe, FeSi and Cr₃Si lay about 0.1 to 0.2 eV per atom above measured ones, but those of Pt's alloys with Cr or Fe (CrPt₃, FePt, FePt₃ and Fe₃Pt) lay about as far below.", "r²SCAN can give a metal moments that are too large, or that the real one lacks, and can choose the wrong order."], "values": {"formation_energy_eV_per_atom": 0.127, "energy_above_hull_meV_per_atom": 127, "cohesive_energy_eV_per_atom": 4.18, "band_gap_eV": 0.0, "states_at_fermi_level_per_eV_per_atom": 0.71, "unenhanced_sommerfeld_coefficient_mJ_per_K2_per_mol_of_atoms": 1.68, "density_g_per_cm3": 7.72, "volume_Å3_per_atom": 11.97, "magnetic_order": "ferrimagnetic", "kind_of_order_is_decided_in_this_method": true, "net_moment_μB_per_formula_unit": 3.0, "dimensions_of_bonding": 3, "is_polar": false, "nearest_neighbours_Å": {"Fe–Fe": 2.43, "Mn–Fe": 2.56}, "neighbours": {"Mn1": "12 Fe (6 at 2.57 and 6 at 2.61 Å) [cuboctahedron]", "Mn2": "12 Fe (6 at 2.56 and 6 at 2.57 Å) [anticuboctahedron]", "Fe1": "8 Fe (4 at 2.54 and 4 at 2.57 Å) and 4 Mn (2 at 2.56 and 2 at 2.57 Å) [cuboctahedron]", "Fe2": "8 Fe (2 at 2.43, 4 at 2.54 and 2 at 2.71 Å) and 4 Mn (2 at 2.57 and 2 at 2.61 Å) [anticuboctahedron]"}, "shortest_distances_of_other_pairs_Å": {"Mn–Mn": 3.63}, "lowest_mixture_of_other_formulas": [{"formula": "Fe", "share_of_atoms": 0.75}, {"formula": "Mn", "share_of_atoms": 0.25}], "energy_above_that_mixture_meV_per_atom": 127}, "structure": {"cell": {"a": 5.142, "c": 8.363}, "sites": [["Mn", "2a", 0, 0, 0], ["Mn", "2c", "1/3", "2/3", 0.25], ["Fe", "6g", 0.5, 0, 0], ["Fe", "6h", 0.8242, 0.6484, 0.25]], "relaxed_in": "r²SCAN", "before_relaxation": {"source": "a calculated one from the Alexandria database", "space_group": "P6_3/mmc", "cell": {"a": 4.991, "c": 8.08}, "sites": [["Mn", "2a", 0, 0, 0], ["Mn", "2c", "1/3", "2/3", 0.25], ["Fe", "6g", 0.5, 0, 0], ["Fe", "6h", 0.8289, 0.6578, 0.25]]}}, "notes_on_the_results": {"notes": ["Another structure of this formula, one from the Materials Project in space group P4/mmm, lies 48 meV per atom below the crystal. That structure has a formation energy of 0.080 eV per atom and 12.1 Å³ per atom, and is listed with 4 atoms in its primitive cell. On its own mesh of k-points, that structure's gap is zero in r²SCAN."]}, "run_times": {"relaxation_and_ground_state": ["The learned potential PET-OMat, first guess at the structure, which DFT may not use (16 atoms): 8 s on 4 vCPUs (AMD EPYC).", "r²SCAN single point, 8 runs (16 atoms, spin-polarised): from 14 s (75 k-points) to 39 s (320 k-points, light settings) on 4 vCPUs, summing to 3.7 min.", "r²SCAN single point, 81 runs (16 atoms, spin-polarised): from 9 s to 2.8 min (both of those: 320 k-points, light settings) on 16 vCPUs, summing to 43 min.", "r²SCAN relaxation, 5 runs (16 atoms, spin-polarised): from 17 s (245 k-points, 4 steps) to 47 s (245 k-points, 9 steps) on 16 vCPUs (AMD EPYC), summing to 2.2 min.", "r²SCAN single point, 2 runs (16 atoms, 320 k-points, spin-polarised, light settings): 26 to 71 s each on 16 vCPUs (AMD EPYC).", "r²SCAN single point with band energies (16 atoms, 600 k-points, bands at 125 k-points, spin-polarised): 32 s on 16 vCPUs (AMD EPYC).", "Together these used 13 vCPU-hours."]}}